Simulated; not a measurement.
{"title": "OH* + H* → H₂O(g), at an adatom and the nearest rest atom (N–H and Al–OH) on otherwise H-covered AlN(0001)-2×2 with N adatoms", "sort": "recombinative desorption", "process": "epitaxy on AlN from the vapour, or its doping, pretreatment or contamination", "equation": "OH* + H* → H₂O(g)", "surface": "H-covered AlN(0001)-2×2 with N adatoms: the face that ends in Al, with one adatom over a hollow and one rest atom in each 2×2 unit. Each dangling bond bears H, except at the reacting site. The site is an adatom and the nearest rest atom (N and Al), of which the first bears H and the second OH. In the equation, * marks a group on the surface.", "series": [{"series": "recombinative desorption, as the reaction changes (crystal: AlN; face: (0001)-2×2 with N adatoms; cover of the other sites: H; site: an adatom and the nearest rest atom)", "what_changes": "the reaction", "here": "OH* + H* → H₂O(g), at an adatom and the nearest rest atom (N–H and Al–OH)"}, {"series": "recombinative desorption, as the crystal changes (reaction: OH* + H* → H₂O(g); face: (0001)-2×2 with N adatoms; cover of the other sites: H; site: an adatom and the nearest rest atom)", "what_changes": "the crystal", "here": "AlN, at an adatom and the nearest rest atom (N–H and Al–OH)"}, {"series": "recombinative desorption, as the face changes (reaction: OH* + H* → H₂O(g); crystal: AlN; cover of the other sites: H)", "what_changes": "the face", "here": "(0001)-2×2 with N adatoms, at an adatom and the nearest rest atom (N–H and Al–OH)"}], "method": {"slab": "The slab has 8 atomic layers, and was built at the bulk's r²SCAN+rVV10 lattice constants. Its lowest two layers are held, as is the underside's ending of H on three dangling bonds in four and BF₃ on the fourth. The top's reconstruction and cover were chosen, and weren't tested against others. For this record DFT relaxed all but the 45 held atoms of the slab's 127 (Al₄₈B₃N₅₁H₁₅OF₉), in a periodic cell of 10.75 by 10.75 Å at 120° (1.00 nm²) that is 25 Å high.", "dft": "Plane-wave PAW DFT in our DFT code, with a cutoff of 570 eV (around which the plane waves fade out), a 2×2 mesh of k-points shifted from Γ by 0.5 and 0.5 of a step, Gaussian smearing of 0.02 eV and a dipole correction. Each gas is one molecule in a box, at the same cutoff. Structures were converged on r²SCAN+rVV10's own forces, to 0.03 eV/Å unless a doubt says otherwise, by our optimiser, in which a learned potential only chooses the next point. Each energy is then a single point with a search for lower electronic states, magnetic ones included. The values in HSE06-D3(BJ), rev-vdW-DF2, RPBE and ωB97M-V are such single points on r²SCAN+rVV10's structures, and not those methods' own minima or saddles. RPBE has no dispersion term, so can put a state that dispersion binds, as it does a large adsorbed molecule, far too high.", "search": "Paths were searched with the potential PET-MAD (PET-MAD-S 1.6, learned from r²SCAN without spin), with D3(BJ) added. From 1 choice of reacting atoms it relaxed 95 poses with the bonds half made, tried to climb from 2 of them to saddles, and drove the bonds from 10 other starts, and found 12 paths, repeats included. 2 of the lowest paths were then tried in DFT. The record gives one that runs downhill from the gas if there is one, and otherwise the lowest, preferring those without side reactions. Each saddle has a negative curvature in DFT, and was followed down on both sides. A lower path, or another reaction altogether, may exist.", "zero_point_terms": "They are harmonic, from the vibrations of 11 atoms at and around the reacting bonds, with all the others held. Each is for r²SCAN+rVV10's own states, and needn't suit a method whose value is between others."}, "known_errors": ["This sort of step missed our check against measurements. Against 6 measured barriers to the desorption of H₂ from Si, Ge and diamond, and of HCl and HBr from Ge, with zero-point terms added and the lowest of our mechanisms for each, r²SCAN+rVV10 was off by 0.33 eV on average (15% of their mean size), and too high in 4. On the same structures the error was 0.34 eV (15%) in HSE06-D3(BJ), 0.43 eV (19%) in rev-vdW-DF2, 0.49 eV (21%) in RPBE. Of 8 differences over 0.3 eV between those cases, r²SCAN+rVV10 had the right sign in 8, and was off by 0.63 eV (39%) on average. Most of the references rest on desorption peaks with an assumed prefactor, and are uncertain by about 15%. The largest misses, on diamond, are each for one mechanism. ", "In 94 random steps of this kind, a second search with two to four times the tries found a path more than 0.1 eV lower, or one with no barrier, in 6, where barriers averaged 1.0 eV. Six slower ones hadn't ended, and neither search can find a mechanism that wasn't among its routes.", "On our structures, mostly of non-metals, VASP's single points repeated 133 of r²SCAN+rVV10's barriers to 0.008 eV on average (1% of their mean size), and 159 reaction energies to 0.012 eV (1%). A finer k-mesh moved such values by under 0.01 eV on average (under 1%), and by 0.17 eV at most.", "Energies are electronic ones, extrapolated to no smearing, with no zero-point, thermal or entropy terms and no spin–orbit coupling. They hold for this slab and coverage, and the slab's size wasn't varied for this case."], "doubts": ["Some of these results are doubtful; see the notes after them."], "reacting_bonds": {"site_and_mechanism": "the two groups join and leave", "bonds_to_form": ["H125–O126"], "bonds_to_break": ["N119–H125"], "bonds_free_to_break_or_stay": ["Al3–O126"]}, "outcome": "One saddle was found on the path. The path's largest rise is from the surface before the step to the products apart.", "values": [{"quantity": "barrier", "definition": "The energy of the saddle less that of the surface before the step.", "eV": null, "withheld_because": ["On this path a proton only passes to another N atom, and no minimum has water, so its saddle isn't this step's."]}, {"quantity": "reverse barrier, with further reactions", "definition": "The energy of the saddle less that of the path's end. It isn't that of the equation as written, since other bonds have changed too (in the path's end, N120–H127 formed, and O126–H127 parted).", "eV": null, "withheld_because": ["On this path a proton only passes to another N atom, and no minimum has water, so its saddle isn't this step's."]}, {"quantity": "largest rise", "definition": "Each method's own largest rise from one state to a later one, between the reactants and the products, among the states that it calculated. In r²SCAN+rVV10 it's from the surface before the step to the products apart.", "eV": null, "withheld_because": ["On this path a proton only passes to another N atom, and no minimum has water, so its saddle isn't this step's."]}, {"quantity": "reaction energy", "definition": "The energy of the products apart less that of the surface before the step. It's negative where the step releases energy. The surface after is the lowest of 2 relaxed forms.", "eV": {"r²SCAN+rVV10": 4.33, "HSE06-D3(BJ)": 4.24, "rev-vdW-DF2": 4.06, "RPBE": 3.64, "ωB97M-V": 4.35}, "agreement": "The slab's 4 methods with dispersion agree on the sign, and span 0.29 eV, or 7% of r²SCAN+rVV10's value. RPBE, without dispersion, has the same sign as r²SCAN+rVV10.", "zero_point_term_to_add_eV": {"r²SCAN+rVV10": -0.07}}, {"quantity": "reaction energy before anything leaves, with further reactions", "definition": "The energy of the path's end less that of the surface before the step. It isn't that of the equation as written, since other bonds have changed too (in the path's end, N120–H127 formed, and O126–H127 parted).", "eV": null, "withheld_because": ["On this path a proton only passes to another N atom, and no minimum has water, so its saddle isn't this step's."]}, {"quantity": "desorption energy of what leaves, with further reactions", "definition": "The energy of the products apart less that of the path's end. It includes the surface's relaxation afterwards, and no barrier to it was searched for. It isn't that of the equation as written, since other bonds have changed too (in the path's end, N120–H127 formed, and O126–H127 parted).", "eV": null, "withheld_because": ["On this path a proton only passes to another N atom, and no minimum has water, so its saddle isn't this step's."]}], "notes": ["The first search's path had its top at +2.85 eV from the surface before the step in r²SCAN+rVV10, and a saddle at which none of the step's bonds was clearly changing. So the search was repeated from another seed. That gave a path whose saddles and end reach +2.85 eV, and whose last energy, with any further reactions, is +4.33 eV. It was less sound or not clearly better, so this record gives the first. The first's last energy is +4.33 eV.", "No rate is given, since the barrier or the vibrations that were calculated don't support one."], "states": {"about": "All of these are r²SCAN+rVV10's, unless a key names another method. An atom's number is its place in the cell, and a bonded neighbour is any atom within about 1.3 times the sum of the covalent radii, which at a saddle can be a mere contact. Energies count from the surface before the step, with any arriving gas far away. An imaginary wavenumber is from DFT's curvature along a direction that the optimiser's model gave, so its size is a lower limit. Stiff vibrations are the harmonic ones above 1300 cm⁻¹, of the atoms around the reacting bonds alone. A slab's gap and edges are those of the whole thin slab at its k-points, surface states and underside included, so they aren't the material's own. Those points omit Γ, so they can overstate even the slab's gap, and serve only to compare states. Where a molecule has no bound empty level, its LUMO is a state of its box. The dipole is the whole cell's, and is positive where its positive end is on top.", "in_order": [{"state": "the surface before the step", "is": "a minimum", "energy_eV": 0.0, "lengths_Å": {"H125–O126": 3.8, "N119–H125": 1.01, "Al3–O126": 1.75}, "stiff_vibrations_per_cm": [3552, 3909], "bonded_neighbours_Å": {"Al3": "O126 1.75, N13 1.86, N17 1.86, N15 1.86", "N119": "H125 1.01, Al7 2.00, Al6 2.00, Al10 2.00", "H125": "N119 1.01", "O126": "H127 0.96, Al3 1.75"}, "bader_charges_e": {"Al3": 2.53, "N119": -1.98, "H125": 0.37, "O126": -1.44}, "gap_eV": {"r²SCAN+rVV10": 4.19, "HSE06-D3(BJ)": 4.93}, "band_edges_from_the_vacuum_eV": {"r²SCAN+rVV10": {"highest_filled": -6.14, "lowest_empty": -1.95}, "HSE06-D3(BJ)": {"highest_filled": -6.68, "lowest_empty": -1.75}}, "dipole_e_Å": 1.21}, {"state": "the path's start", "is": "a minimum", "energy_eV": 0.0, "lengths_Å": {"H125–O126": 3.36, "N119–H125": 1.01, "Al3–O126": 1.75}}, {"state": "the saddle", "is": "a saddle", "energy_eV": 2.85, "lengths_Å": {"H125–O126": 0.98, "N119–H125": 2.75, "Al3–O126": 1.95}, "angles_deg": {"N119–H125–O126": 135, "Al3–O126–H125": 116}, "imaginary_wavenumber_per_cm": 160, "stiff_vibrations_per_cm": [1584, 3096, 3548], "bonded_neighbours_Å": {"Al3": "N17 1.80, N13 1.82, N15 1.83, O126 1.95", "N119": "Al7 1.88, Al6 1.89, Al10 1.92", "H125": "O126 0.98", "O126": "H125 0.98, H127 1.00, Al3 1.95"}, "bader_charges_e": {"Al3": 2.52, "N119": -2.33, "H125": 0.64, "O126": -1.35}, "gap_eV": {"r²SCAN+rVV10": 2.55, "HSE06-D3(BJ)": 3.28}, "dipole_e_Å": 1.04, "other_bonds_since_the_reactants": "Al9–N120 parted"}, {"state": "the path's end", "is": "a minimum", "energy_eV": 1.67, "lengths_Å": {"H125–O126": 0.96, "N119–H125": 2.81, "Al3–O126": 1.76}, "stiff_vibrations_per_cm": [3203, 3792], "bonded_neighbours_Å": {"Al3": "O126 1.76, N17 1.83, N15 1.86, N13 1.87", "N119": "Al7 1.87, Al6 1.88, Al10 1.89", "H125": "O126 0.96", "O126": "H125 0.96, Al3 1.76"}, "bader_charges_e": {"Al3": 2.53, "N119": -2.33, "H125": 0.59, "O126": -1.46}, "gap_eV": {"r²SCAN+rVV10": 2.56, "HSE06-D3(BJ)": 3.32}, "dipole_e_Å": 0.8, "other_bonds_since_the_reactants": "N120–H127 formed, and Al9–N120 and O126–H127 parted"}, {"state": "the surface after the step", "is": "a minimum", "bonded_neighbours_Å": {"Al3": "N17 1.77, N13 1.79, N15 1.79", "N119": "Al7 1.87, Al6 1.87, Al10 1.89"}, "bader_charges_e": {"Al3": 2.47, "N119": -2.33}, "gap_eV": {"r²SCAN+rVV10": 2.26, "HSE06-D3(BJ)": 3.03}, "band_edges_from_the_vacuum_eV": {"r²SCAN+rVV10": {"highest_filled": -4.96, "lowest_empty": -2.7}, "HSE06-D3(BJ)": {"highest_filled": -5.48, "lowest_empty": -2.44}}, "dipole_e_Å": 0.81}, {"state": "the leaving gas", "is": "a molecule of H₂O", "lengths_Å": {"H125–O126": 0.96}, "stiff_vibrations_per_cm": [1643, 3811, 3913], "bonded_neighbours_Å": {"H125": "O126 0.96", "O126": "H127 0.96, H125 0.96"}, "bader_charges_e": {"H125": 0.57, "O126": -1.14}, "homo_lumo_gap_eV": {"r²SCAN+rVV10": 7.22, "HSE06-D3(BJ)": 7.97}}]}, "structures": {"about": "Positions in Å of the reacting groups and the atoms that hold them, with the vacuum along +z. The slab is periodic in its plane, so two bonded atoms may be printed a cell apart. The minima and saddles are r²SCAN+rVV10's.", "the path's start": "Al3 0.91 1.57 16.00; Al6 3.49 3.27 16.16; Al7 1.09 4.65 16.16; Al10 3.49 6.04 16.15; N13 1.77 0.03 15.39; N15 -0.86 1.55 15.39; N17 1.78 3.08 15.38; N119 2.69 4.67 17.33; N120 2.68 -1.55 17.34; H125 2.68 4.64 18.34; O126 1.03 1.77 17.73; H127 0.70 1.19 18.41", "the saddle": "Al3 0.92 1.54 15.82; Al6 3.47 3.32 16.18; Al7 1.14 4.66 16.20; Al10 3.45 5.97 16.25; N13 1.78 0.01 15.33; N15 -0.86 1.55 15.41; N17 1.76 3.06 15.35; N119 2.66 4.58 17.31; N120 2.54 -1.26 17.40; H125 1.67 2.17 18.17; O126 1.23 1.40 17.74; H127 1.72 0.55 17.94", "the path's end": "Al3 0.89 1.59 15.96; Al6 3.47 3.33 16.20; Al7 1.18 4.64 16.17; Al10 3.44 5.99 16.24; N13 1.75 0.06 15.34; N15 -0.87 1.53 15.36; N17 1.79 3.06 15.32; N119 2.67 4.63 17.30; N120 2.33 -0.95 17.59; H125 1.29 2.34 18.19; O126 0.94 1.58 17.71; H127 1.89 -0.17 18.08"}, "notes_on_the_results": {"doubts": ["By the path's end, N120–H127 formed, and O126–H127 parted too. The equation doesn't show that, and the energies include it.", "At the saddle none of the step's own bonds is clearly forming or breaking: each is either well beyond a bond's length or little changed by the unstable mode, in which N120 moves most. So it's either a very loose saddle or that of another motion on the way, such as a group's turning. Values that rest on it are this path's, and a better path may lie lower."]}, "run_times": ["relaxations with the learned potential PET-MAD and D3(BJ) (127 atoms): 35 s on 8 vCPUs (Intel Xeon).", "search for the step's paths with the learned potential PET-MAD and D3(BJ), 2 runs (127 atoms): 1,565 to 6,552 s each on 16 vCPUs (AMD EPYC).", "r²SCAN+rVV10 relaxation in our DFT code, with the learned potential PET-MAD choosing the steps, 4 runs (124 to 127 atoms): 54 to 285 s each on 16 vCPUs (AMD EPYC, Intel Xeon).", "r²SCAN+rVV10 single point in our DFT code, with a search for lower electronic states, 11 runs (124 to 127 atoms): 73 to 614 s each on 16 vCPUs (AMD EPYC, Intel Xeon, Intel Xeon 6975P-C).", "r²SCAN+rVV10 search for saddles and their ends in our DFT code, with the learned potential PET-MAD choosing the steps, 2 runs (127 atoms): 2,003 to 3,114 s each on 16 vCPUs (Intel Xeon).", "r²SCAN+rVV10 relaxation of a molecule in our DFT code, with the learned potential PET-MAD choosing the steps, 2 runs (3 atoms): 11 to 17 s each on 8 vCPUs (AMD EPYC).", "r²SCAN+rVV10 single point of a molecule in our DFT code, with a search for lower electronic states, 2 runs (3 atoms): 14 to 37 s each on 8 vCPUs (AMD EPYC, Intel Xeon).", "rev-vdW-DF2 single point of a molecule in our DFT code, with a search for lower electronic states, 2 runs (3 atoms): 11 to 244 s each on 8 vCPUs (AMD EPYC, Intel Xeon).", "RPBE single point of a molecule in our DFT code, with a search for lower electronic states, 2 runs (3 atoms): 7 to 118 s each on 8 vCPUs (AMD EPYC 9755, Intel Xeon).", "HSE06-D3(BJ) single point of a molecule in our DFT code, with a search for lower electronic states, 2 runs (3 atoms): 31 to 128 s each on 8 vCPUs (Intel Xeon).", "ωB97M-V single point of a molecule in our DFT code, with a search for lower electronic states, 2 runs (3 atoms): 29 to 85 s each on 8 vCPUs (AMD EPYC, Intel Xeon).", "rev-vdW-DF2 single point in our DFT code, with a search for lower electronic states (127 atoms): 81 s on 16 vCPUs (AMD EPYC).", "RPBE single point in our DFT code, with a search for lower electronic states (127 atoms): 101 s on 16 vCPUs (AMD EPYC).", "HSE06-D3(BJ) single point in our DFT code, with a search for lower electronic states (127 atoms): 768 s on 16 vCPUs (Intel Xeon).", "ωB97M-V single point in our DFT code, with a search for lower electronic states (127 atoms): 1,133 s on 16 vCPUs (AMD EPYC).", "rev-vdW-DF2 single points on 3 structures in our DFT code, with a search for lower electronic states, 2 runs (127 atoms): 242 to 261 s each on 16 vCPUs (AMD EPYC, Intel Xeon).", "RPBE single points on 3 structures in our DFT code, with a search for lower electronic states, 2 runs (127 atoms): 226 to 507 s each on 16 vCPUs (Intel Xeon).", "HSE06-D3(BJ) single points on 3 structures in our DFT code, with a search for lower electronic states (127 atoms): 1,226 s on 16 vCPUs (AMD EPYC).", "ωB97M-V single points on 3 structures in our DFT code, with a search for lower electronic states (127 atoms): 6,337 s on 16 vCPUs (AMD EPYC).", "r²SCAN+rVV10 force constants by finite differences in our DFT code, 7 runs (124 to 127 atoms): 564 to 2,185 s each on 16 vCPUs (AMD EPYC, Intel Xeon).", "r²SCAN+rVV10 force constants by finite differences in our DFT code, 2 runs (3 atoms): 34 to 62 s each on 8 vCPUs (AMD EPYC, AMD EPYC 9755).", "HSE06-D3(BJ) single points on 3 structures in our DFT code, with a search for lower electronic states (127 atoms): 62 s on one H100.", "ωB97M-V single points on 3 structures in our DFT code, with a search for lower electronic states (127 atoms): 145 s on one H100."]}